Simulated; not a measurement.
{"formula": "CaMg3Pd", "space_group": "Pnma", "property": "plasma frequency and Fermi velocity", "method": {"name": "r²SCAN", "program": "The DFT code and BoltzTraP2 26.3.1", "known_error": "In our tests on 28 metals, its plasma frequencies missed the measured ones by 13% in the median and were mostly too high, most of all in the magnets Fe and FeSn, at 1.7 and 2.6 times the measured."}, "notes": ["BoltzTraP2 interpolated the bands from 10304 irreducible k-points. The sums over the Fermi surface are at 300 K, without spin–orbit coupling. The plasma frequency is Drude's, unscreened. All electrons are taken to have one mean free path λ, which isn't calculated. Correlations that make electrons heavier are left out."], "structure": {"cell": {"a": 9.211, "b": 4.238, "c": 12.117}, "sites": [["Ca", "4c", 0.1841, 0.25, 0.0112], ["Mg", "4c", 0.0461, 0.25, 0.4194], ["Mg", "4c", 0.3442, 0.25, 0.278], ["Mg", "4c", 0.4018, 0.25, 0.7306], ["Pd", "4c", 0.1348, 0.25, 0.6355]], "relaxed_in": "r²SCAN", "starting_structure": "a calculated one from the Alexandria database"}, "values": {"plasma_frequency_eV": 4.5, "rms_fermi_velocity_1e5_m_per_s": 6.24, "resistivity_times_mean_free_path_1e-16_ohm_m2": 16.3, "lowest_plasma_frequency_eV": 3.99, "highest_plasma_frequency_eV": 4.81, "resistivity_times_mean_free_path_along_best_axis_1e-16_ohm_m2": 14.3, "resistivity_times_mean_free_path_along_worst_axis_1e-16_ohm_m2": 20.0}, "ground_state": {"method": "r²SCAN", "program": "dft", "energy_above_hull_meV_per_atom": 14, "magnetic_order": "none"}, "notes_on_the_results": {"notes": ["The plasma frequency is 4.81 eV along b, 4.66 along a and 3.99 along c, with a root mean square of 4.50. On their own k-mesh, these sums have 0.47 states per eV and atom at the Fermi level.", "The resistivity times λ is 14.3 × 10⁻¹⁶ Ω m² along b, 15.6 along a and 20.0 along c, with a harmonic mean of 16.3."]}, "run_times": {"this_property": ["r²SCAN single point with band energies, 27 runs (20 atoms, 120 k-points): from 19 s (bands at 40 k-points) to 93 s (bands at 937 k-points) on 16 vCPUs (AMD EPYC), summing to 28 min.", "BoltzTraP2, band interpolation and Boltzmann transport, 5 runs (20 atoms): from 4 s (12 bands, 40 irreducible k-points) to 17 s (13 bands, 1,398 irreducible k-points) on 4 vCPUs (AMD EPYC), summing to 41 s.", "BoltzTraP2, band interpolation and Boltzmann transport, 2 runs (20 atoms, 13 bands): 47 s (3,696 irreducible k-points) and 7.9 min (10,304 irreducible k-points) on 32 vCPUs.", "Together these used 12 vCPU-hours."]}}